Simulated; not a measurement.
{"formula": "Na3Sc3PuS8", "space_group": "R-3m", "property": "orbital make-up of the electronic states", "method": {"name": "r²SCAN, with Löwdin's projections of the states", "program": "our DFT code", "known_error": "In our tests on 61 crystals, our DFT code and VASP agreed within 0.05 eV on a centre and 1 point on a share nine times in ten, but another choice of orbitals often changes a share by 10 to 60% of itself, and typically moves a centre by 0.1 eV, or by 0.3 for an early metal's d and 0.7 for a metal's p."}, "notes": ["Our DFT code projects the states on free atoms' orbitals, made orthogonal by Löwdin's method, and our own script averages over energy, so counts and shares are approximate.", "A shell's centre is the mean energy of the middle 80% of its filled states, over all its element's atoms, and its marks are the means around their 10% and 90% points. Its count includes its share of the bonds, so a formally empty shell has one too.", "In reality the 5f states of Pu are much changed by spin–orbit coupling and by correlation, which are left out, so their figures are only a rough guide.", "The shares of the highest filled and the lowest empty state are means over any states that are degenerate with them. Those within 0.3 eV can differ, since a flatter band nearby can outweigh that state.", "The rest of the states lies in shells that aren't named, such as most elements' outer s, or in no orbital, as between the atoms. Most metals' empty p shells aren't projected on, so their neighbours' counts and shares take in part of that weight.", "The d shells of Sc and Pu are wide enough to take in part of the neighbours' states, so their weight in the filled states can be too high.", "The remaining notes are on the crystal's structure and ground state.", "A partly filled 5f shell has several states in r²SCAN, and a calculation can end in one that is up to 0.1 eV per atom above the lowest, with another gap and another ranking of the magnetic orders.", "r²SCAN puts the filled 5f levels of plutonium too high and the empty ones too low, so the real gap may be much wider than r²SCAN's.", "With spin–orbit coupling a gap in r²SCAN is usually too narrow, so it needn't be nearer the real one than the gap without.", "r²SCAN can choose the wrong magnetic order, or give one to a crystal that really has none."], "caution": "The crystal's structure or ground state is in some doubt; see the notes after the results.", "structure": {"cell": {"a": 7.6, "c": 19.816}, "sites": [["Na", "9d", 0.5, 0, 0.5], ["Sc", "9e", 0.5, 0, 0], ["Pu", "3a", 0, 0, 0], ["S", "6c", 0, 0, 0.2611], ["S", "18h", 0.1619, 0.8381, 0.5942]], "relaxed_in": "r²SCAN", "starting_structure": "a calculated one from the Alexandria database"}, "values": {"filled_shells": {"Sc 3d": {"electrons_per_atom": 1.6, "centre_eV": null, "lower_mark_eV": null, "upper_mark_eV": -1.5}, "Pu 6d": {"electrons_per_atom": 2.5, "centre_eV": null, "lower_mark_eV": null, "upper_mark_eV": -1.9}, "Pu 5f": {"electrons_per_atom": 5.1, "centre_eV": -1.21, "lower_mark_eV": -2.4, "upper_mark_eV": -0.3}, "S 3p": {"electrons_per_atom": 4.8, "centre_eV": -2.2, "lower_mark_eV": -3.5, "upper_mark_eV": -1.0}}, "shares_within_0.3_eV_of_the_valence_band_top_percent": {"Pu 5f": 54, "S 3p": 41, "Sc 3d": 3, "the rest": 2}, "shares_within_0.3_eV_of_the_conduction_band_bottom_percent": {"Pu 5f": 81, "S 3p": 11, "Sc 3d": 6, "the rest": 2}, "shares_of_the_highest_filled_state_percent": {"Pu 5f": 58, "S 3p": 41, "the rest": 1}, "shares_of_the_lowest_empty_state_percent": {"Pu 5f": 90, "S 3p": 4, "Sc 3d": 4, "the rest": 1}, "other_spins_edge_below_the_valence_band_top_eV": 0.55, "other_spins_edge_above_the_conduction_band_bottom_eV": 1.06, "top_and_bottom_have_opposite_spins": false}, "ground_state": {"method": "r²SCAN", "program": "our DFT code", "energy_above_hull_meV_per_atom": 30, "magnetic_order": "ferromagnetic", "kind_of_order_is_decided_in_this_method": false}, "notes_on_the_results": {"notes": ["Part of Sc 3d lies far down, among the s bands, which pull its lower mark down to −8.8 eV, and can pull its centre too, which comes out at −2.72 eV, so neither is given as a value.", "Part of Pu 6d lies far down, among the s bands, which pull its lower mark down to −12.1 eV, and can pull its centre too, which comes out at −4.91 eV, so neither is given as a value.", "Energies are from the valence-band top, and states are counted down to −12 eV, or −17 for Sc 3d, Pu 6d and S 3p. A shell may have gaps between its marks, so its centre is a mean and needn't be a level. Weight in a distant band can pull a mark far out, and the centre too.", "The remaining notes are on the crystal's structure and ground state.", "The ground state's moments on plutonium are the spins alone, without the orbital moments that spin–orbit coupling brings. The real moments on plutonium, and their order, may be quite different, or they may vanish.", "The magnetic order is undecided, since the lowest states are too close to rank with confidence.", "The gap depends on the order: in r²SCAN and on the same k-points, another state, with opposed spins and no net moment, has a gap that is 0.19 eV wider."]}, "run_times": {"this_property": ["Our DFT code, r²SCAN single point with density of states (30 atoms, 75 k-points, 405-point k-mesh for the density of states, spin-polarised): 8.1 min on 16 vCPUs (Intel Xeon)."]}}